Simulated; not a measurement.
{"formula": "Ti5Ru4Zn", "space_group": "P4/mmm", "property": "phonon-limited electrical resistivity", "method": {"name": "Harmonic phonons and their coupling to the electrons by linear response in r²SCAN, without spin–orbit coupling, and then the Boltzmann equation, whose result our own script scales to the converged plasma energy", "program": "dft", "known_error": "In our tests it gave 0.35 to 1.6 times the measured resistivities of 37 compounds, and typically 0.85 times."}, "notes": ["The mesh of phonons stands for a supercell 12 Å wide. The electrons' smearing of 0.4 eV, with which the phonons were calculated, can hide a weak charge-density wave. For the sums over the Fermi surface, the phonons and their coupling were interpolated onto a much denser mesh.", "The resistivity that is given without an axis is the inverse of the conductivity's mean over directions, the mean free path is a mean too, and the plasma energy a root mean square.", "In our tests on 20 superconductors, λ in r²SCAN was typically 1.5 times the value inferred from experiment."], "caution": "Some of these results are doubtful; see the notes after them.", "values": {"resistivity_300K_microohm_cm": 16, "resistivity_by_axis_300K_microohm_cm": {"a": 13, "c": 33}, "resistivity_rise_300K_percent_per_K": 0.39, "resistivity_77K_microohm_cm": 1.7, "resistivity_of_8nm_wire_along_best_of_three_axes_300K_microohm_cm": 45, "current_weighted_mean_free_path_300K_nm": 24, "drude_lifetime_300K_fs": 41, "electronic_thermal_conductivity_by_wiedemann_franz_300K_W_per_m_K": 45, "plasma_energy_eV": 2.7, "plasma_energy_by_axis_eV": {"a": 3.0, "c": 1.9}, "root_mean_square_fermi_speed_1e6_m_per_s": 0.42, "states_of_both_spins_at_fermi_level_per_eV_per_atom": 0.23, "electron_phonon_coupling_lambda": 0.13, "transport_electron_phonon_coupling": 0.12, "phonon_energy_below_which_half_of_the_transport_coupling_lies_meV": 26, "phonon_energy_below_which_half_of_the_resistivity_at_77K_lies_meV": 23}, "structure": {"cell": {"a": 3.075, "c": 15.401}, "sites": [["Ti", "1a", 0, 0, 0], ["Ti", "2g", 0, 0, 0.1986], ["Ti", "2g", 0, 0, 0.3961], ["Ru", "2h", 0.5, 0.5, 0.0994], ["Ru", "2h", 0.5, 0.5, 0.299], ["Zn", "1d", 0.5, 0.5, 0.5]], "relaxed_in": "r²SCAN", "starting_structure": "a calculated one from the Alexandria database"}, "ground_state": {"method": "r²SCAN", "program": "dft", "energy_above_hull_meV_per_atom": 12, "magnetic_order": "none"}, "notes_on_the_results": {"notes": ["In μΩ cm, the resistivity is 1207 times the transport coupling, λ_tr, over the square of the plasma energy in eV, times 0.92 for how fully 300 K excites the phonons, and times 0.91 for the rest: the current favours the states that scatter least, and the bands change within kT of the Fermi level. The rise with temperature and the value at 77 K are by Ziman's formula, which at 77 K lay 10 to 80% above the full Boltzmann equation in our tests.", "The wire is a square one along a, the best of three directions at right angles, whose walls scatter every electron diffusely. Wires in other directions may differ: in our two tests on cubic metals, they gave up to 7% more in NiAl, and about twice as much in ReO₃.", "The mean free path isn't scaled to the converged plasma energy, and its convergence with the mesh for the Fermi surface wasn't checked. With an eighth of the points on the mesh for the Fermi surface, the resistivity comes out within 1%, and the wire's differs by under 1%. The full mesh's density of states is within 3% of the converged one. The phonons' own mesh wasn't refined. At q = (0, 0, 0.5), q = (0.5, 0, 0.5) and q = (0.5, 0.5, 0.5) in the reciprocal axes of the cell that is given, where a distortion would double the primitive cell, the phonons are merely interpolated, so an instability there could be missed."]}, "run_times": {"this_property": ["r²SCAN single point, 2 runs (10 atoms): 7 s (64 k-points) and 21 s (576 k-points) on 4 vCPUs (Intel Xeon).", "r²SCAN relaxation (10 atoms, 288 k-points, 4 steps): 8 s on 16 vCPUs (Intel Xeon).", "r²SCAN DFPT electron–phonon coupling with its ground state, Boltzmann resistivity and Eliashberg equations (10 atoms, 432 k-points, 16-point q-mesh, 8,192-point fine k- and q-mesh): 17 min on 60 vCPUs (Intel Xeon).", "Together these used 18 vCPU-hours."]}}